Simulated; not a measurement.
{"material": "amorphous SiO₂/largely crystalline HfO₂ with an oxide layer of 75% Tb and 25% Pr", "family": "dipole layers between amorphous silica and largely crystalline hafnia", "design": {"dopant": "Pr", "codopant": "Tb", "share": 75}, "added_cations_1e14_per_cm2": {"Pr": 1.81, "Tb": 5.44}, "method": "Learned potentials made this structure. NEP89 quenched the two films, and PET-MAD relaxed them, and then, with every mass set to 25 u, melted the middle of the stack at 5000 K, held it at 3200 K for 4.5 ps, cooled it to 1400 K in 9 ps and then to 100 K, and relaxed it. r²SCAN in our DFT code at 500 eV (PAW, Γ point, dipole correction) then relaxed it for up to 12 steps, towards 0.12 eV/Å. Atoms tagged 0 stayed where the potentials put them, and those tagged 2 moved as one body. The undoped stacks' and crystalline oxides' values were calculated beforehand in our DFT code, with the same PAW files. A threshold shift is the vacuum step of a blank, which is the same stack with a layer of HfO₂, less this stack's. The learned potential is poor for open 4f shells, so it melted La in place of Pr, and only the DFT relaxation tells the two apart. There Pr is trivalent, with its 4f electrons held in the core, so their levels are left out of the gap. The learned potential is poor for open 4f shells, so it melted Y in place of Tb, and only the DFT relaxation tells the two apart. There Tb is trivalent, with its 4f electrons held in the core, so their levels are left out of the gap.", "check_against_measurements": "This method missed its check: for six elements, differences between mean shifts were 0.32 V off, where 0.25 was allowed and predicting no change gives 0.44. That supports a large change's direction, and not its size. The other quantities are unchecked. No measured shift was compared for Pr. No measured shift was compared for Tb.", "limits": "There is no silicon channel, gate metal or fixed charge, and the layer was put at the interface by hand. The potentials have no explicit long-range electrostatics. PET-MAD's energies favour large dipoles more than r²SCAN's do, so it probably exaggerates differences between layers. The slab's free faces can set its gap. The melt's height is fixed by an assumed volume for each oxide, which the added thickness mostly repeats.", "note": "This is one small glass. Its step scatters from glass to glass by 0.6 to 1.2 V, depending on the layer, so only the mean of many is a prediction. A state's shares are as our DFT code divides it among the atoms, and another division would give other shares.", "caution": "Some of these results are doubtful; see the notes after them.", "zero_of_the_shifts": "The blank only adds HfO₂ to HfO₂, which should shift nothing, yet its vacuum step lies 0.26 ± 0.05 V from that of the stack with no layer, for an unknown cause. So the zero of these shifts is unsure by about that much, and those from the blank were mostly more negative than the measured ones.", "threshold_shift_of_all_cells_V": {"mean": -0.464, "standard_error": 0.074, "cells": 128, "mean_from_the_stack_with_no_layer": -0.199}, "r2SCAN": {"vacuum_step_hafnia_less_silica_eV": -1.699, "slab_gap_eV": 4.115, "highest_filled_state_shares": {"Si": 0.0, "O": 0.94, "Hf": 0.05, "Pr": 0.0, "Tb": 0.02}, "lowest_empty_state_shares": {"Si": 0.03, "O": 0.5, "Hf": 0.03, "Pr": 0.06, "Tb": 0.38}, "threshold_shift_V": 0.28, "largest_force_left_eV_per_angstrom": 0.069, "dopants": {"Pr": {"effective_coordination_number": 4.32, "oxygen_bond_angstrom": 2.301, "share_of_its_oxygens_on_Si": 0.44, "share_of_its_oxygens_on_Hf": 0.67}, "Tb": {"effective_coordination_number": 5.72, "oxygen_bond_angstrom": 2.283, "share_of_its_oxygens_on_Si": 0.32, "share_of_its_oxygens_on_Hf": 0.89}}, "Si_O_Si_bridges": 41, "oxygens_on_one_Si": 14, "O_O_bonds": 0}, "structure_from_the_learned_potentials": {"cell_angstrom": [10.5, 10.5, 29.0], "elements": "Si O O Si Si Si Si O O Si Si O Si O O O O O O Si O O Si O O O O Si O Si O Si O O O O O O Si O O O Si O Si O Si Si O Si O Si Si O O Si O O O O O O O Si O Si O O O O O O O O O Hf Hf Hf O O O Hf O Hf O Hf O Hf Hf Hf O O O Hf O O Hf Hf O O Hf Hf O O O Hf O O Hf O O Hf O O O O O Hf Hf O O Hf O O Hf O O Hf Hf O O O O O O O O O O O Hf O O O O Pr Tb O O Tb O O O Tb Tb O O Pr O O O O Tb Tb", "tags": "00011000001101010111011001100101111101110100111110001101111001001010101012121222221222212211211211212121112211121121212211221222211121121121112211111111111111111111", "positions_angstrom": [[0.76, 0.581, 5.793], [4.452, 4.374, 7.959], [8.65, 3.185, 6.682], [6.644, 1.853, 12.988], [2.516, 5.276, 11.084], [4.683, 7.5, 6.492], [5.706, 1.906, 5.885], [0.191, 9.733, 6.499], [2.17, 0.05, 5.14], [8.631, 1.666, 6.093], [6.619, 6.979, 10.596], [5.102, 7.449, 10.262], [9.533, 9.768, 7.642], [4.861, 1.759, 16.227], [4.379, 6.017, 5.879], [3.564, 4.142, 10.514], [1.183, 1.844, 6.718], [1.329, 0.444, 10.885], [5.502, 9.236, 12.344], [6.27, 8.895, 13.75], [5.341, 3.475, 5.62], [5.441, 10.269, 9.603], [6.436, 4.976, 13.058], [3.704, 10.429, 7.395], [3.813, 7.754, 7.848], [7.79, 9.647, 13.408], [1.041, 4.705, 11.284], [9.352, 4.511, 7.286], [2.787, 3.875, 5.982], [4.344, 1.088, 14.847], [4.206, 8.718, 5.502], [3.625, 5.964, 14.033], [10.149, 9.972, 9.114], [6.751, 3.974, 16.569], [5.117, 5.317, 13.945], [9.535, 1.624, 10.721], [7.197, 1.58, 5.342], [7.692, 8.013, 11.274], [3.574, 3.441, 9.05], [6.605, 5.655, 11.565], [8.646, 0.603, 7.335], [3.803, 0.417, 11.588], [1.56, 3.396, 6.929], [2.054, 3.38, 8.474], [3.665, 7.657, 9.485], [5.596, 0.953, 13.862], [2.535, 9.925, 11.26], [5.331, 10.486, 11.261], [2.981, 9.044, 9.962], [7.62, 7.162, 7.641], [9.89, 1.242, 5.099], [4.726, 0.668, 8.425], [8.702, 8.632, 12.382], [6.511, 1.074, 11.562], [8.622, 8.436, 7.638], [10.249, 0.214, 10.555], [7.256, 6.669, 9.145], [3.989, 1.887, 9.257], [6.262, 3.385, 12.691], [9.582, 4.357, 8.882], [0.354, 4.46, 6.65], [9.719, 9.61, 11.643], [4.675, 0.869, 5.165], [4.265, 4.461, 6.334], [8.02, 1.856, 13.856], [3.661, 10.243, 5.77], [2.668, 6.478, 9.98], [8.454, 5.859, 7.057], [2.97, 5.828, 12.56], [5.608, 1.663, 7.502], [9.515, 7.615, 13.379], [6.298, 7.531, 6.754], [4.559, 5.192, 20.165], [6.55, 1.673, 23.898], [0.022, 10.374, 18.246], [5.112, 1.672, 22.372], [7.061, 9.115, 17.141], [10.367, 5.168, 22.368], [6.224, 10.421, 22.086], [8.995, 5.166, 23.836], [3.698, 6.928, 21.893], [10.362, 1.672, 22.37], [4.525, 6.794, 17.822], [5.109, 8.674, 22.378], [3.696, 10.425, 21.89], [7.697, 10.421, 23.47], [8.956, 3.412, 21.885], [3.753, 7.005, 19.686], [7.7, 6.92, 23.471], [7.7, 3.417, 23.468], [1.54, 8.168, 16.44], [3.206, 10.461, 15.139], [3.739, 8.677, 23.85], [3.662, 3.467, 16.077], [7.015, 6.943, 16.686], [8.95, 6.922, 21.886], [4.164, 10.411, 19.595], [9.124, 10.468, 19.753], [1.298, 8.672, 23.898], [9.749, 5.202, 20.114], [2.447, 6.922, 23.475], [8.764, 3.353, 19.738], [6.233, 3.42, 22.077], [9.681, 3.427, 17.925], [10.014, 1.864, 15.532], [3.614, 3.302, 19.75], [0.984, 3.42, 22.077], [6.556, 5.168, 23.898], [8.86, 0.254, 15.013], [1.862, 6.835, 19.17], [6.987, 3.865, 19.123], [2.449, 3.42, 23.472], [0.203, 10.136, 14.435], [10.22, 8.665, 20.268], [0.976, 6.922, 22.084], [1.854, 3.848, 19.116], [0.974, 10.423, 22.084], [8.843, 7.05, 19.761], [2.445, 10.423, 23.474], [8.991, 8.672, 23.841], [2.889, 5.082, 15.209], [8.296, 6.843, 15.092], [3.74, 1.672, 23.847], [3.705, 3.418, 21.889], [6.139, 5.407, 17.965], [6.225, 6.923, 22.087], [1.303, 5.169, 23.898], [10.361, 8.673, 22.37], [5.116, 5.169, 22.374], [3.446, 2.365, 14.285], [1.958, 2.665, 16.48], [4.842, 8.614, 20.315], [8.946, 10.423, 21.884], [4.485, 3.769, 17.931], [2.892, 9.15, 18.583], [6.551, 8.671, 23.901], [10.225, 1.75, 20.248], [7.65, 0.548, 16.628], [1.298, 1.675, 23.899], [7.957, 9.007, 18.934], [0.941, 8.538, 18.321], [2.785, 1.384, 19.242], [3.744, 5.171, 23.843], [8.99, 1.667, 23.843], [3.446, 7.477, 14.54], [9.548, 3.834, 10.914], [8.616, 3.595, 15.595], [5.082, 1.725, 20.137], [2.119, 9.029, 12.499], [6.303, 2.018, 17.938], [5.384, 10.115, 17.977], [9.925, 7.157, 18.083], [7.806, 5.035, 13.943], [0.91, 1.919, 18.308], [1.437, 1.386, 14.65], [7.077, 6.444, 19.343], [7.869, 1.438, 19.359], [0.699, 5.298, 17.674], [5.746, 9.232, 15.266], [8.623, 8.793, 15.799], [9.666, 5.509, 15.745], [6.762, 7.37, 13.786], [1.17, 8.225, 14.149], [3.779, 8.584, 16.449]]}, "structure_after_r2SCAN": {"cell_angstrom": [10.5, 10.5, 29.0], "elements": "Si O O Si Si Si Si O O Si Si O Si O O O O O O Si O O Si O O O O Si O Si O Si O O O O O O Si O O O Si O Si O Si Si O Si O Si Si O O Si O O O O O O O Si O Si O O O O O O O O O Hf Hf Hf O O O Hf O Hf O Hf O Hf Hf Hf O O O Hf O O Hf Hf O O Hf Hf O O O Hf O O Hf O O Hf O O O O O Hf Hf O O Hf O O Hf O O Hf Hf O O O O O O O O O O O Hf O O O O Pr Tb O O Tb O O O Tb Tb O O Pr O O O O Tb Tb", "tags": "00011000001101010111011001100101111101110100111110001101111001001010101012121222221222212211211211212121112211121121212211221222211121121121112211111111111111111111", "positions_angstrom": [[0.76, 0.581, 5.793], [4.452, 4.374, 7.959], [8.65, 3.185, 6.682], [6.779, 1.848, 12.782], [2.452, 5.294, 11.01], [4.683, 7.5, 6.492], [5.706, 1.906, 5.885], [0.191, 9.733, 6.499], [2.17, 0.05, 5.14], [8.631, 1.666, 6.093], [6.548, 6.994, 10.521], [5.02, 7.437, 10.247], [9.533, 9.768, 7.642], [4.908, 1.896, 15.921], [4.379, 6.017, 5.879], [3.525, 4.171, 10.492], [1.183, 1.844, 6.718], [1.366, 0.531, 10.884], [5.508, 9.237, 12.205], [6.295, 8.884, 13.579], [5.341, 3.475, 5.62], [5.453, 10.218, 9.529], [6.437, 4.954, 12.929], [3.704, 10.429, 7.395], [3.813, 7.754, 7.848], [7.8, 9.644, 13.231], [0.989, 4.721, 11.307], [9.352, 4.511, 7.286], [2.787, 3.875, 5.982], [4.424, 1.206, 14.551], [4.206, 8.718, 5.502], [3.663, 6.076, 13.867], [10.21, 10.06, 9.07], [6.869, 4.057, 16.289], [5.076, 5.2, 13.839], [9.591, 1.718, 10.745], [7.197, 1.58, 5.342], [7.658, 8.045, 11.11], [3.573, 3.442, 9.042], [6.555, 5.662, 11.461], [8.646, 0.603, 7.335], [3.856, 0.463, 11.502], [1.56, 3.396, 6.929], [2.054, 3.38, 8.474], [3.599, 7.664, 9.456], [5.743, 0.978, 13.682], [2.577, 9.988, 11.171], [5.372, 10.496, 11.159], [2.951, 9.087, 9.876], [7.62, 7.162, 7.641], [9.89, 1.242, 5.099], [4.726, 0.668, 8.425], [8.695, 8.668, 12.184], [6.593, 1.059, 11.374], [8.622, 8.436, 7.638], [10.292, 0.313, 10.5], [7.183, 6.632, 9.095], [4.006, 1.892, 9.264], [6.359, 3.374, 12.496], [9.582, 4.357, 8.882], [0.354, 4.46, 6.65], [9.726, 9.663, 11.511], [4.675, 0.869, 5.165], [4.265, 4.461, 6.334], [8.187, 1.871, 13.594], [3.661, 10.243, 5.77], [2.56, 6.5, 9.902], [8.454, 5.859, 7.057], [2.954, 5.927, 12.435], [5.608, 1.663, 7.502], [9.507, 7.609, 13.122], [6.298, 7.531, 6.754], [4.634, 5.35, 19.737], [6.607, 1.846, 23.485], [0.051, 10.483, 17.81], [5.169, 1.845, 21.96], [7.102, 9.187, 16.871], [10.424, 5.34, 21.955], [6.281, 10.594, 21.673], [9.052, 5.339, 23.424], [3.755, 7.1, 21.48], [10.419, 1.845, 21.957], [4.61, 6.966, 17.471], [5.167, 8.846, 21.965], [3.753, 10.598, 21.477], [7.754, 10.594, 23.058], [9.014, 3.585, 21.472], [3.805, 7.173, 19.306], [7.757, 7.093, 23.058], [7.758, 3.59, 23.056], [1.611, 8.155, 16.128], [3.276, 10.601, 14.849], [3.796, 8.85, 23.437], [3.767, 3.621, 15.652], [7.114, 6.994, 16.44], [9.007, 7.095, 21.473], [4.184, 10.578, 19.225], [9.206, 10.627, 19.347], [1.355, 8.845, 23.485], [9.837, 5.35, 19.759], [2.504, 7.095, 23.062], [8.887, 3.519, 19.345], [6.29, 3.593, 21.664], [9.766, 3.63, 17.501], [10.182, 1.853, 15.325], [3.624, 3.455, 19.324], [1.041, 3.593, 21.664], [6.613, 5.341, 23.485], [8.98, 0.269, 14.801], [1.923, 6.956, 18.79], [7.074, 3.992, 18.814], [2.506, 3.593, 23.059], [0.294, 10.115, 14.21], [10.317, 8.816, 19.862], [1.034, 7.095, 21.672], [1.893, 3.985, 18.66], [1.032, 10.596, 21.671], [8.91, 7.176, 19.373], [2.502, 10.596, 23.061], [9.048, 8.845, 23.428], [2.818, 5.307, 15.054], [8.354, 6.875, 14.857], [3.797, 1.845, 23.434], [3.762, 3.591, 21.476], [6.193, 5.509, 17.68], [6.282, 7.096, 21.674], [1.361, 5.342, 23.485], [10.418, 8.846, 21.957], [5.173, 5.342, 21.961], [3.58, 2.465, 13.894], [2.053, 2.826, 15.992], [4.895, 8.783, 19.922], [9.004, 10.596, 21.471], [4.531, 3.932, 17.531], [2.895, 9.294, 18.27], [6.608, 8.844, 23.488], [10.33, 1.906, 19.818], [7.737, 0.604, 16.374], [1.355, 1.848, 23.486], [8.007, 9.124, 18.654], [0.967, 8.649, 17.974], [2.843, 1.554, 18.764], [3.801, 5.344, 23.43], [9.047, 1.84, 23.43], [3.644, 7.604, 14.282], [9.434, 3.933, 10.938], [8.774, 3.64, 15.37], [5.123, 1.889, 19.736], [2.191, 9.078, 12.396], [6.359, 2.142, 17.631], [5.418, 10.23, 17.644], [9.978, 7.257, 17.687], [7.844, 5.047, 13.732], [0.944, 2.051, 17.762], [1.529, 1.415, 14.185], [7.139, 6.562, 19.038], [7.964, 1.6, 19.018], [0.9, 5.486, 17.176], [5.814, 9.272, 15.08], [8.681, 8.829, 15.549], [9.835, 5.591, 15.331], [6.74, 7.347, 13.617], [1.158, 8.138, 13.919], [3.838, 8.743, 16.177]]}, "notes_on_the_results": {"known_limit": "Where our DFT code holds a lanthanide's 4f shell in the core, it uses pslibrary's PAW files with an added f projector. That projector was set by agreement with VASP, so a repeat in VASP isn't wholly independent. "}, "run_times": ["melt and quench of 2 cells with the learned potential PET-MAD, 64 runs (164 atoms): 2,642 to 5,636 s each on 4 vCPUs (AMD EPYC, Intel Xeon).", "r²SCAN relaxation in our DFT code, 128 runs (164 atoms): 145 to 1,518 s each on 16 vCPUs (AMD EPYC, Intel Xeon).", "HSE06 single point in our DFT code, 4 runs (164 atoms): 459 to 726 s each on 16 vCPUs (AMD EPYC)."]}